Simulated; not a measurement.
{"formula": "Ba6Ni25S27", "space_group": "Pm-3m", "property": "Bader charges", "method": {"name": "r²SCAN, with Bader's analysis of the density", "program": "our DFT code", "known_error": "In our tests on over 100 crystals, our DFT code's and VASP's mean charges of an element differed by 0.01 e in the median, and by about 0.3 e at most, in perchlorates, where our DFT code's match a calculation with all the electrons."}, "notes": ["Sites are numbered by element in the order of the structure's list, and are given only where an element's atoms differ by 0.05 e or more.", "A Bader charge is not an oxidation state: in a salt it's usually smaller, and in an alloy it also counts how the atoms share the space.", "Our own script averages the atoms' charges, and gives any maximum of the density on a bond between two like atoms of a non-metal or metalloid to those atoms.", "Electrons between the atoms, as in an electride, count as an atom's unless the density has a maximum there.", "The remaining notes are on the crystal's structure and ground state.", "r²SCAN can give a metal moments that are too large, or that the real one lacks, and can choose the wrong order."], "caution": "The crystal's structure or ground state is in some doubt; see the notes after the results.", "structure": {"cell": {"a": 10.02}, "sites": [["Ba", "6e", 0.3054, 0, 0], ["Ni", "1b", 0.5, 0.5, 0.5], ["Ni", "24m", 0.366, 0.366, 0.1404], ["S", "1a", 0, 0, 0], ["S", "6f", 0.2567, 0.5, 0.5], ["S", "8g", 0.2225, 0.2225, 0.2225], ["S", "12h", 0.2636, 0.5, 0]], "relaxed_in": "r²SCAN", "starting_structure": "a measured one from the Crystallography Open Database"}, "values": {"mean_charges_e": {"Ba": 1.46, "Ni": 0.53, "S": -0.82}, "charges_of_unlike_sites_e": {"Ni1": 0.72, "Ni2": 0.53, "S1": -1.39, "S2": -0.68, "S3": -0.98, "S4": -0.74}, "mean_basin_volumes_Å3": {"Ba": 24.7, "Ni": 11.6, "S": 21.1}}, "ground_state": {"method": "r²SCAN", "program": "our DFT code", "energy_above_hull_meV_per_atom": 41, "magnetic_order": "ferrimagnetic", "kind_of_order_is_decided_in_this_method": false}, "notes_on_the_results": {"notes": ["The remaining notes are on the crystal's structure and ground state.", "The magnetic order is undecided, since the lowest states are too close to rank with confidence."]}, "run_times": {"this_property": ["Our DFT code, r²SCAN single point with Bader charges (58 atoms, 128 k-points, spin-polarised): 21 min on 32 vCPUs (AMD EPYC)."]}}